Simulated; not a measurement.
{"formula": "CdBe2F6", "space_group": "C2/c", "property": "relaxed structure and formation energy", "method": {"name": "r²SCAN", "program": "dft", "known_error": "On oxides and halides in our tests, it missed measured formation enthalpies by 0.07 eV per atom and volumes by 1% on average. Its competing phases and elements may have used any of our builds. Put on one zero, their energies agreed within 0.13 meV per atom in nine of ten, but about one magnetic run in fifty ended in another state."}, "notes": ["A learned potential took the relaxation's first steps, and DFT finished it. No distortion of lower symmetry was looked for, except any that an order of spins or orbitals brings, so the crystal may be unstable against one.", "The hull is built from a list of measured and predicted phases of these elements, in the same method. Most of those were relaxed by a learned potential and then loosely by DFT, which in a few left the potential's cell as it was.", "A label such as F1 counts that element's sites, in the structure's order.", "The formation energy is relative to hcp Cd, hcp Be and F₂ molecules.", "Our list of phases has no other structure of this formula, so none was compared.", "The gap of a halide in r²SCAN is typically 25 to 35% too narrow, by our tests."], "structure": {"cell": {"a": 10.003, "b": 9.257, "c": 5.149, "beta": 108.32}, "sites": [["Cd", "4e", 0, 0.1319, 0.25], ["Be", "8f", 0.2059, 0.4234, 0.2201], ["F", "8f", 0.1285, 0.0641, 0.6747], ["F", "8f", 0.1515, 0.4914, 0.4469], ["F", "8f", 0.1609, 0.2659, 0.1834]], "relaxed_in": "r²SCAN", "before_relaxation": {"source": "a calculated one from the Alexandria database", "space_group": "C2/c", "cell": {"a": 10.145, "b": 9.455, "c": 5.225, "beta": 108.72}, "sites": [["Cd", "4e", 0, 0.1318, 0.25], ["Be", "8f", 0.2042, 0.4242, 0.218], ["F", "8f", 0.1299, 0.0643, 0.6749], ["F", "8f", 0.1513, 0.4935, 0.4429], ["F", "8f", 0.1574, 0.2692, 0.1815]]}}, "values": {"formation_energy_eV_per_atom": -3.134, "energy_above_hull_meV_per_atom": 33, "cohesive_energy_eV_per_atom": 4.68, "band_gap_eV": 5.87, "gap_is_direct": false, "least_direct_gap_eV": 6.05, "density_g_per_cm3": 3.59, "volume_Å3_per_atom": 12.57, "magnetic_order": "none", "dimensions_of_bonding": 3, "is_polar": false, "nearest_neighbours_Å": {"Be–F": 1.52, "Cd–F": 2.14}, "neighbours": {"Cd": "6 F (2 at 2.14, 2 at 2.25 and 2 at 2.33 Å) [CdF₆ octahedron, angles 77 to 109°]", "Be": "4 F at 1.52 to 1.58 Å [BeF₄ tetrahedron]", "F1": "1 Be at 1.58 Å and 2 Cd at 2.25 and 2.33 Å", "F2": "2 Be at 1.55 and 1.57 Å (141° apart)", "F3": "1 Be at 1.52 Å and 1 Cd at 2.14 Å"}, "shortest_distances_of_other_pairs_Å": {"Be–Be": 2.94, "Cd–Be": 3.36, "Cd–Cd": 3.55}, "lowest_mixture_of_other_formulas": [{"formula": "BeF2", "space_group": "P3_121", "share_of_atoms": 0.667, "formation_energy_eV_per_atom": -3.503, "structure_is_from": "the Materials Project"}, {"formula": "CdF2", "space_group": "Fm-3m", "share_of_atoms": 0.333, "formation_energy_eV_per_atom": -2.495, "structure_is_from": "the Materials Project"}], "energy_above_that_mixture_meV_per_atom": 33}, "notes_on_the_results": {"notes": ["Through its 6 F, Cd shares edges with 2 Cd, and corners with 6 Be. Through its 4 F, Be shares corners with 3 Cd and 2 Be (Be–F–Be 141°).", "No moments survive from a start with parallel spins.", "The band gap is indirect, from the zone-boundary point k = (1, 0, 0) to Γ. The least direct gap lies at Γ. Here k is in the reciprocal axes of the conventional cell."]}, "run_times": {"relaxation_and_ground_state": ["The learned potential PET-MAD, first guess at the structure, which DFT may not use (18 atoms): 17 s on 4 vCPUs (AMD EPYC).", "r²SCAN single point (18 atoms, 45 k-points, spin-polarised): 21 s on 4 vCPUs (Intel Xeon).", "r²SCAN single point (18 atoms, 168 k-points): 8 s on 16 vCPUs (Intel Xeon).", "r²SCAN relaxation (18 atoms, 45 k-points, 6 steps): 11 s on 16 vCPUs (Intel Xeon).", "r²SCAN single point with band energies (18 atoms, 40 k-points, bands at 78 k-points): 10 s on 16 vCPUs (Intel Xeon).", "r²SCAN single point with band energies, 2 runs (18 atoms, 40 k-points): 13 s (bands at 20 k-points) and 13 s (bands at 17 k-points) on 4 vCPUs (Intel Xeon).", "Together these used 12 vCPU-minutes."]}}